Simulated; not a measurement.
{"formula": "Co2(SeO3)F2", "space_group": "Pnma", "property": "surface energy and band edges", "of": {"face": "(0 1 1)", "termination": "O, with Se at 0.27 Å beneath it as cut"}, "method": {"name": "r²SCAN+U (U = 2.3 eV on Co) on a slab", "program": "dft", "known_error": "Magnets with a gap are untested, and on ten faces of other crystals ionisation energies were on average 0.8 eV too low in r²SCAN and 0.4 eV off in HSE06, and up to 1.7 and 1.1 too low. No slab in those tests had a U."}, "notes": ["The slab was started in the crystal's magnetic order, and no other was tried at the face.", "The moments are sizes, for each element's outermost atoms, however deep those lie. Each is within a sphere whose radius is about 0.4 of its atom's shortest bond, so a change in that bond at the face changes the value by that alone.", "The cut breaks 4.8 Co–F (2.12 Å) and 4.8 Co–O (2.10 Å) bonds per nm², for the two new faces together.", "In the slab's middle, the orbitals that have a U started from the crystal's own filling. Near its faces they went on from a thinner slab's, which had started from that too. The free atoms were slightly shaken. The outer ions' other fillings weren't searched, and one may lie lower.", "The slab is bare and stoichiometric. A learned potential (PET-OMat) chose its cut and starting positions, from which r²SCAN+U relaxed it, with its middle held. A reconstruction may have been missed.", "The remaining notes are on the crystal's structure and ground state.", "In our tests on oxides, the gap in r²SCAN with a U missed measured ones by 0.5 eV on average, and was about as often too wide as too narrow.", "r²SCAN+U can choose the wrong magnetic order, or give one to a crystal that really has none."], "values": {"surface_energy_J_per_m2": 0.47, "ionisation_energy_eV": 6.66, "electron_affinity_eV": 2.95, "gap_at_face_eV": 3.71, "tensile_surface_stress_averaged_over_directions_N_per_m": 0.9, "outer_atoms_move_out_from_slab_middle_A": {"O": -0.06}, "moment_within_spheres_of_topmost_atoms_μB": {"Co": 2.56}, "their_moment_within_spheres_in_the_crystal_μB": {"Co": 2.63}}, "structure": {"cell": {"a": 7.299, "b": 10, "c": 5.337}, "sites": [["Co", "8d", 0.0927, 0.0651, 0.2469], ["Se", "4c", 0.3162, 0.25, 0.6476], ["O", "4c", 0.164, 0.25, 0.3964], ["O", "8d", 0.0423, 0.6204, 0.0742], ["F", "8d", 0.1584, 0.5456, 0.5739]], "relaxed_in": "r²SCAN+U (U = 2.3 eV on Co)", "starting_structure": "a measured one from the Crystallography Open Database", "slab": {"atoms": 160, "thickness_A": 23.5, "surface_cell": {"a": 7.3, "b": 11.34, "gamma": 90.0}}}, "ground_state": {"method": "r²SCAN+U", "program": "dft", "energy_above_hull_meV_per_atom": 0, "magnetic_order": "antiferromagnetic"}, "notes_on_the_results": {"notes": ["A calculation of the band edges in HSE06 failed."]}, "run_times": {"this_property": ["The learned potential PET-OMat, first guess at the structure, which DFT may not use (32 atoms): 11 s on 4 vCPUs (AMD EPYC).", "The learned potential PET-OMat, screening and relaxations of candidate slabs, 4 runs: from 98 s (at most 96 atoms, 1 face) to 11 min (at most 195 atoms, 4 faces) on 16 vCPUs (AMD EPYC), summing to 20 min.", "r²SCAN+U relaxation in a fixed cell, 9 runs (spin-polarised): from 61 s (32 atoms, 30 k-points, 5 steps) to 14 min (160 atoms, 6 k-points, cell with vacuum, 6 steps) on 16 vCPUs (AMD EPYC), summing to 38 min.", "r²SCAN+U single point, 11 runs (spin-polarised): from 28 s (32 atoms, 36 k-points) to 5.2 min (160 atoms, 6 k-points, cell with vacuum) on 16 vCPUs (AMD EPYC), summing to 18 min.", "r²SCAN+U single point (32 atoms, 30 k-points, spin-polarised): 66 s on 4 vCPUs (AMD EPYC).", "r²SCAN+U single point with band energies, 3 runs (spin-polarised, cell with vacuum): from 5.5 min (96 atoms, 6 k-points, bands at 17 k-points) to 12 min (160 atoms, 6 k-points, bands at 17 k-points) on 16 vCPUs (AMD EPYC), summing to 24 min.", "r²SCAN+U single point with band energies, 2 runs (32 atoms, bands at 1 k-point, spin-polarised): 53 s (18 k-points) and 55 s (16 k-points) on 4 vCPUs (AMD EPYC).", "HSE06 single point with band energies (32 atoms, 18 k-points, bands at 2 k-points, spin-polarised): 2.4 min on 16 vCPUs (AMD EPYC).", "HSE06 single point, unfinished (96 atoms, 4 k-points, spin-polarised, cell with vacuum): 5.0 h on 32 vCPUs (AMD EPYC).", "HSE06 single point, unfinished (64 atoms, 6 k-points, spin-polarised, cell with vacuum): 15 h on 16 vCPUs (AMD EPYC).", "HSE06 single point (64 atoms, 4 k-points, spin-polarised, cell with vacuum): 2.2 h on 32 vCPUs (AMD EPYC).", "Together these used 496 vCPU-hours.", "These runs were for 3 cuts of its faces together."]}}